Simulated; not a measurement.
{"property": "core-level binding energies and their shifts (XPS)", "surface": "bare amorphous Al₂O₃", "species": "HfCl4 (hafnium tetrachloride), adsorbed whole. Its Hf is bonded to 2 O of the surface; 2 of its Cl are each bonded to 1 Al of the surface. Within the slab 1 Al–O bond formed.", "structure_from": "r²SCAN+rVV10 in our DFT code relaxed it, after a search with a learned potential. It's the lowest structure found in which the adsorbate stays whole, but the search also met a lower product of a reaction. In that functional it lies at -3.08 eV from the clean slab and the free adsorbate.", "series": ["Core levels after adsorption of the compounds MCl4 on bare amorphous Al₂O₃, changing the central atom M", "Core levels after adsorption of HfCl4 on bare Al₂O₃, changing its form and face", "Core levels after adsorption of HfCl4 on amorphous Al₂O₃, changing how the surface is ended"], "slab": "The slab was cut from a glass that the learned potential PET-MAD-S 1.6 quenched from the melt, and that r²SCAN+rVV10 relaxed to zero stress. Its lower part is held, and carries three split water molecules. That potential placed the water, and annealed the slab, and r²SCAN+rVV10 then chose among several forms. Here its cell has 36 Al, 57 O, 6 H, Hf and 4 Cl in all, on 1.11 nm², which makes 0.90 of the added species per nm². This is one patch of 1.1 nm² of one glass, whose sites differ from each other and from other patches'.", "definition": "A binding energy is the energy that takes one electron out of that atom's core shell, with the other electrons relaxed and the nuclei held, as in the main line of an X-ray photoelectron spectrum (XPS). It counts from the clean face's vacuum level, with the substrate's own lines held where they are on the clean face, as spectra are aligned in practice. A measured spectrum counts from the sample's Fermi level, and so lies several eV lower, so it's the distances between the lines here, the substrate's included, that compare with one. A shift is this line less the other, so that a positive one is a higher binding energy. Its initial-state part is the change in the depth of the shell's Kohn–Sham level without a hole, and its final-state part is the rest, which is negative where the hole is better screened. Satellites, multiplets and vibrations are left out.", "method": "Plane-wave PAW DFT in VASP 6.6.1, in r²SCAN, HSE06 and PBEsol, all on that one structure, with a cutoff of 450 eV, real-space projectors, Gaussian smearing of 0.05 eV, the Γ point, and the Coulomb kernel cut off across the vacuum. The PAW files are Al_GW, O, H, Hf_sv_GW and Cl_GW. Each energy is the difference of two self-consistent total energies, with and without the hole (ΔSCF). The hole is spherical and has no spin, and the rest of the core is frozen. The runs have no spin. The electron leaves the slab. Our own classical correction turns the thin slab, with a hole in every cell, into a thick solid with one hole. It treats the hole as a charge in a layered dielectric (after Komsa and Pasquarello, Phys. Rev. Lett. 110, 095505, 2013), whose permittivity is the slab's own answer to a field in r²SCAN. With a hole the bands' fillings are held, with few or no empty bands, so VASP's warnings of too few bands and of their order are expected. The energy is minimised until a step gains under 3 meV, or for at most 16 steps (twice, if those still gain over 30), in PBEsol from the ground state's orbitals, and then in each other functional from the last one's. That aims at the state which grows out of the ground state, though where the hole pulls an empty level down, electrons can drift into it. Charges are Bader's, from critic2, and count the hole's own. They're only a rough guide to a shift, since a hole makes its atom's basin swell, and the border between two atoms of one element moves easily. So a species' gain of Bader electrons overstates what the hole draws from the slab, most of all where its atom is bonded to the surface. A bond here is a distance within about 0.4 Å of the sum of two covalent radii.", "scale": "The calculation gives only differences, so each functional is made to match one measured line of each element, which no shift depends on: Hf 4f7/2 at 14.2 eV from the Fermi level in hafnium (as given by the X-Ray Data Booklet), with HSE06 made to match r²SCAN on HfCl4 gas instead; Cl 2p3/2 at 207.39 eV in HCl gas (as given by Beach, 1985); O 1s at 539.9 eV in H2O gas (as given by Ozaki et al., 2016); Al 2p3/2 at 72.7 eV from the Fermi level in aluminium (as given by Preobrajenski et al., 2021), with HSE06 made to match r²SCAN on AlCl3 gas instead. ", "known_errors": "Our lab check was on OH, water and small molecules on oxides, half of them on TiO₂. r²SCAN missed 14 measured shifts between two lines of one element in one sample by 0.30 eV on average, or 11% of their mean size (HSE06 by 0.31 eV and PBEsol by 0.29 eV), and by 1.1 at most, and had the right sign in 14 of the 14 of 0.2 eV or more. It missed 4 distances between lines of unlike elements by 0.34 eV on average, or 0.16% (HSE06 by 0.26 eV and PBEsol by 0.53 eV), and by 0.5 at most. That met our own marks. It had no case like this one, with such a species on this sort of substrate, so these values' errors may be larger. A transition metal's own line in a compound is less sure: r²SCAN missed 6 measured shifts of Ti, Cr, Fe and Co between gases by 0.45 eV on average, or 18% (HSE06 by 0.30 eV). The scale of Hf and Al is set in a metallic crystal, and carries over to other materials less well. On such scales r²SCAN's binding energies of gases were off from measurements by -0.1 to +0.1 eV for Sn, -1.2 to -0.3 eV for Ti, -1.1 to -0.3 eV for Cr, +0.3 to +0.4 eV for Fe and +0.2 to +0.9 eV for Co (at most 0.3%), and no other element was tested. A distance between such a line and another element's has that error too, and shifts between like compounds should be surer. On the molecules by which we chose the PAW files, r²SCAN's shifts differed on average from those of all-electron PySCF, whose whole core relaxes, by 0.04 eV for Hf (2%; 3 molecules; 0.25 eV in the final-state part alone), 0.09 eV for Cl (3%; 7 molecules; 0.03 eV in the final-state part alone), 0.03 eV for O (2%; 8 molecules; 0.05 eV in the final-state part alone) and 0.15 eV for Al (6%; 6 molecules; 0.09 eV in the final-state part alone). In tests on a few insulators and semiconductors, a line moved by 0.03 eV on average and 0.16 at most with the holes twice as far apart, at the same coverage (21 holes, in PBEsol); by 0.03 eV on average and 0.10 at most with a thicker slab (9 holes, in PBEsol); by 0.01 eV on average and 0.08 at most with a finer k-mesh (15 holes, in PBEsol); by 0.03 eV on average and 0.13 at most with a cutoff of 600 eV and exact projectors (9 holes, in r²SCAN). Between our thin slabs of one compound, the distance of the substrate's own lines from each other varies by up to about 0.4 eV (0.7 in SrTiO₃). No shift of a surface species from a free molecule was checked against measurements, and such a one also has the error of the face's vacuum level. The lines are for this coverage, and include the field of the species in the other cells. In three PBEsol tests outside metals, a quarter of the coverage moved a line by 0.14 to 0.37 eV, or 14 to 27% of the species' change to the vacuum level. A line also depends on its structure: bonds 0.02 Å shorter moved one molecule's Hf 4f by 0.22 eV.", "not_calculated": "The lines of 1 further sort of atom in or beside the species.", "substrate": {"about": "Its own lines are of a hole on one atom near the clean slab's middle, which is only 4 Å under its outermost atoms, moved by their initial-state shifts to the mean of that element's atoms there.", "binding_energy_eV": {"Al 2p3/2": {"r²SCAN": 80.01, "HSE06": 79.96, "PBEsol": 79.77}, "O 1s": {"r²SCAN": 536.87, "HSE06": 536.83, "PBEsol": 536.89}}, "standard_deviation_of_those_atoms'_levels_in_r²SCAN_eV": {"Al": 0.31, "O": 0.49}, "electronic_permittivity_in_the_slab's_middle_in_r²SCAN": 2.8, "change_of_the_vacuum_level_from_the_clean_face's_in_r²SCAN_eV": 0.59}, "lines": [{"line": "Hf 4f7/2", "atom": "Hf1", "which_is": "Hf in HfCl4, bonded to 4 Cl, and to 2 O of the surface", "atoms_like_it_with_itself": 1, "bond_lengths_ang": {"Cl": [2.35, 2.36, 2.56, 2.58], "surface O": [2.13, 2.14]}, "height_over_the_clean_face's_outermost_heavy_atom_ang": 1.5, "binding_energy_eV": {"r²SCAN": 23.25, "HSE06": 23.27, "PBEsol": 22.8}, "shifts": [{"from": "free HfCl4's Hf bonded to 4 Cl", "eV": {"r²SCAN": -1.02, "HSE06": -1.0, "PBEsol": -1.09}, "initial-state_part_in_r²SCAN_eV": -0.07, "final-state_part_in_r²SCAN_eV": -0.95}], "in_r²SCAN": {"bader_charge_without_and_with_the_hole_e": [2.46, 2.48], "species'_gain_of_bader_electrons_with_the_hole": 0.31, "correction_for_the_hole's_images_already_included_eV": 3.06}}, {"line": "Cl 2p3/2", "atom": "Cl2", "which_is": "Cl in HfCl4, bonded to Hf, and to Al of the surface", "atoms_like_it_with_itself": 2, "bond_lengths_ang": {"Hf": [2.56], "surface Al": [2.35]}, "height_over_the_clean_face's_outermost_heavy_atom_ang": 1.4, "binding_energy_eV": {"r²SCAN": 205.41, "HSE06": 205.42, "PBEsol": 205.38}, "shifts": [{"from": "free HfCl4's Cl bonded to Hf", "eV": {"r²SCAN": -0.72, "HSE06": -0.73, "PBEsol": -0.76}, "initial-state_part_in_r²SCAN_eV": 0.13, "final-state_part_in_r²SCAN_eV": -0.85}], "in_r²SCAN": {"bader_charge_without_and_with_the_hole_e": [-0.72, 0.03], "species'_gain_of_bader_electrons_with_the_hole": 0.15, "correction_for_the_hole's_images_already_included_eV": 3.0}}, {"line": "Cl 2p3/2", "atom": "Cl3", "which_is": "Cl in HfCl4, bonded to Hf", "atoms_like_it_with_itself": 1, "bond_lengths_ang": {"Hf": [2.35]}, "height_over_the_clean_face's_outermost_heavy_atom_ang": 3.9, "binding_energy_eV": {"r²SCAN": 204.09, "HSE06": 204.11, "PBEsol": 204.13}, "shifts": [{"from": "free HfCl4's Cl bonded to Hf", "eV": {"r²SCAN": -2.04, "HSE06": -2.04, "PBEsol": -2.01}, "initial-state_part_in_r²SCAN_eV": -1.15, "final-state_part_in_r²SCAN_eV": -0.89}], "in_r²SCAN": {"bader_charge_without_and_with_the_hole_e": [-0.61, 0.1], "species'_gain_of_bader_electrons_with_the_hole": 0.2, "correction_for_the_hole's_images_already_included_eV": 3.24}}, {"line": "Cl 2p3/2", "atom": "Cl4", "which_is": "Cl in HfCl4, bonded to Hf", "atoms_like_it_with_itself": 1, "bond_lengths_ang": {"Hf": [2.36]}, "height_over_the_clean_face's_outermost_heavy_atom_ang": 1.7, "binding_energy_eV": {"r²SCAN": 204.69, "HSE06": 204.71, "PBEsol": 204.7}, "shifts": [{"from": "free HfCl4's Cl bonded to Hf", "eV": {"r²SCAN": -1.44, "HSE06": -1.44, "PBEsol": -1.44}, "initial-state_part_in_r²SCAN_eV": -0.52, "final-state_part_in_r²SCAN_eV": -0.92}], "in_r²SCAN": {"bader_charge_without_and_with_the_hole_e": [-0.61, 0.08], "species'_gain_of_bader_electrons_with_the_hole": 0.14, "correction_for_the_hole's_images_already_included_eV": 3.06}}, {"line": "O 1s", "atom": "O5", "which_is": "surface O bonded to 2 Al, and to Hf of the species", "atoms_like_it_with_itself": 2, "bond_lengths_ang": {"Al": [1.77, 1.91], "species Hf": [2.13]}, "height_over_the_clean_face's_outermost_heavy_atom_ang": 0.2, "binding_energy_eV": {"r²SCAN": 536.77, "HSE06": 536.77, "PBEsol": 536.82}, "shifts": [{"from": "the substrate's own line", "eV": {"r²SCAN": -0.1, "HSE06": -0.06, "PBEsol": -0.07}, "initial-state_part_in_r²SCAN_eV": 0.21, "final-state_part_in_r²SCAN_eV": -0.31}], "in_r²SCAN": {"bader_charge_without_and_with_the_hole_e": [-1.53, -0.89], "range_of_the_like_atoms'_initial-state_shifts_from_this_one_eV": [0.0, 0.17], "correction_for_the_hole's_images_already_included_eV": 2.93}}, {"line": "Al 2p3/2", "atom": "Al6", "which_is": "surface Al bonded to 4 O, and to Cl of the species", "atoms_like_it_with_itself": 1, "bond_lengths_ang": {"O": [1.76, 1.76, 1.79, 1.99], "species Cl": [2.35]}, "height_over_the_clean_face's_outermost_heavy_atom_ang": -1.0, "binding_energy_eV": {"r²SCAN": 80.57, "HSE06": 80.55, "PBEsol": 80.28}, "shifts": [{"from": "the substrate's own line", "eV": {"r²SCAN": 0.56, "HSE06": 0.58, "PBEsol": 0.51}, "initial-state_part_in_r²SCAN_eV": 0.64, "final-state_part_in_r²SCAN_eV": -0.08}], "in_r²SCAN": {"bader_charge_without_and_with_the_hole_e": [2.48, 2.85], "correction_for_the_hole's_images_already_included_eV": 2.81}}, {"line": "Al 2p3/2", "atom": "Al7", "which_is": "surface Al bonded to 3 O, and to Cl of the species", "atoms_like_it_with_itself": 1, "bond_lengths_ang": {"O": [1.68, 1.77, 1.78], "species Cl": [2.25]}, "height_over_the_clean_face's_outermost_heavy_atom_ang": -0.2, "binding_energy_eV": {"r²SCAN": 80.06, "HSE06": 80.04, "PBEsol": 79.84}, "shifts": [{"from": "the substrate's own line", "eV": {"r²SCAN": 0.05, "HSE06": 0.07, "PBEsol": 0.07}, "initial-state_part_in_r²SCAN_eV": -0.06, "final-state_part_in_r²SCAN_eV": 0.11}], "in_r²SCAN": {"bader_charge_without_and_with_the_hole_e": [2.46, 2.87], "correction_for_the_hole's_images_already_included_eV": 2.88}}, {"line": "Al 2p3/2", "atom": "Al8", "which_is": "surface Al bonded to 5 O", "atoms_like_it_with_itself": 1, "bond_lengths_ang": {"O": [1.8, 1.81, 1.82, 1.86, 2.02]}, "height_over_the_clean_face's_outermost_heavy_atom_ang": -2.4, "binding_energy_eV": {"r²SCAN": 80.32, "HSE06": 80.28, "PBEsol": 80.07}, "shifts": [{"from": "the substrate's own line", "eV": {"r²SCAN": 0.31, "HSE06": 0.32, "PBEsol": 0.3}, "initial-state_part_in_r²SCAN_eV": 0.22, "final-state_part_in_r²SCAN_eV": 0.09}], "in_r²SCAN": {"bader_charge_without_and_with_the_hole_e": [2.51, 2.96], "correction_for_the_hole's_images_already_included_eV": 2.68}}], "agreement_of_the_functionals": {"shifts_whose_sign_they_agree_on": 6, "shifts_whose_sign_they_disagree_on": 0, "other_shifts_within_0.1_eV_of_zero_in_one_or_more": 2, "their_mean_span": "0.04 eV, or 5% of the shifts' mean size"}, "clean_face's_top_atoms'_binding_energies_in_r²SCAN_eV": ["O bonded to 3 Al, 0.7 Å deep: 536.45", "O bonded to 3 Al, 1.3 Å deep: 537.56", "Al bonded to 4 O, 1.8 Å deep: 80.06", "O bonded to 2 Al, 1.2 Å deep: 535.84", "O bonded to 2 Al, 0.9 Å deep: 536.95", "Al bonded to 5 O, 0.9 Å deep: 79.80", "Al bonded to 5 O, 2.2 Å deep: 80.39", "Al bonded to 3 O, 0.5 Å deep: 79.98"], "structure": {"about": "In Å, with z along the outward normal. The atoms with lines are numbered, and the rest of the species and the slab's nearest atoms follow.", "cell_ang": [[10.363, 0.0, 0.0], [-0.074, 10.699, 0.0], [0.0, 0.0, 24.0]], "atoms": ["Hf1 0.00 0.00 0.00", "Cl2 0.14 -2.55 -0.17", "Cl3 0.22 -0.22 2.33", "Cl4 -2.30 0.48 0.15", "O5 0.03 1.67 -1.33", "Al6 0.01 -2.29 -2.50", "Al7 1.73 1.96 -1.70", "Al8 1.96 -3.56 -3.94", "Cl 2.42 0.88 0.15", "O 2.67 3.29 -2.12", "O 0.33 -3.99 -2.84", "O -0.24 -0.62 -2.03", "O 2.23 0.74 -2.88", "O 1.52 -1.89 -3.37", "O 2.39 -5.31 -4.09", "O 0.97 -3.45 -5.45", "O 3.78 -3.38 -4.29", "Al -1.19 0.86 -2.55", "O -1.23 -2.15 -4.05", "Al 1.12 -0.23 -3.84", "Al 4.09 -5.16 -4.93", "O -2.36 2.25 -2.78", "O -0.28 0.91 -4.10", "Al -0.86 -4.93 -3.62", "Al 1.77 -4.26 -6.89", "Al 3.93 0.53 -3.24", "O -2.75 -0.18 -2.79", "Al 4.22 3.52 -2.86", "Al 1.35 -6.57 -4.72", "Al -0.71 -2.97 -5.60", "Al -2.92 -1.63 -3.76", "Al 4.98 -2.24 -3.79", "O 3.55 -4.91 -6.67"]}, "run_times": ["the ground state of a slab in VASP, in PBEsol and then r²SCAN and then HSE06, with its answer to a field (104 atoms): 1,166 s on 16 vCPUs (AMD EPYC).", "a core hole of a slab in VASP, in PBEsol and then r²SCAN and then HSE06, 8 runs (104 atoms): 383 to 644 s each on 16 vCPUs (AMD EPYC, Intel Xeon)."]}